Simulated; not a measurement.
{"formula": "Ca3Ag2Zn4", "space_group": "C2/m", "property": "plasma frequency and Fermi velocity", "method": {"name": "r²SCAN", "program": "The DFT code and BoltzTraP2 26.3.1", "known_error": "In our tests on 28 metals, its plasma frequencies missed the measured ones by 13% in the median and were mostly too high, most of all in the magnets Fe and FeSn, at 1.7 and 2.6 times the measured."}, "notes": ["BoltzTraP2 interpolated the bands from 6343 irreducible k-points. The sums over the Fermi surface are at 300 K, without spin–orbit coupling. The plasma frequency is Drude's, unscreened. All electrons are taken to have one mean free path λ, which isn't calculated. Correlations that make electrons heavier are left out."], "structure": {"cell": {"a": 10.864, "b": 4.525, "c": 8.644, "beta": 109.66}, "sites": [["Ca", "2a", 0, 0, 0], ["Ca", "4i", 0.3301, 0, 0.3345], ["Ag", "4i", 0.3921, 0, 0.7266], ["Zn", "4i", 0.0492, 0, 0.3875], ["Zn", "4i", 0.2744, 0, 0.9491]], "relaxed_in": "r²SCAN", "starting_structure": "a calculated one from the Alexandria database"}, "values": {"plasma_frequency_eV": 5.4, "rms_fermi_velocity_1e5_m_per_s": 6.65, "resistivity_times_mean_free_path_1e-16_ohm_m2": 12.0, "lowest_plasma_frequency_eV": 4.81, "highest_plasma_frequency_eV": 5.89, "resistivity_times_mean_free_path_along_best_axis_1e-16_ohm_m2": 9.7, "resistivity_times_mean_free_path_along_worst_axis_1e-16_ohm_m2": 15.9}, "ground_state": {"method": "r²SCAN", "program": "dft", "energy_above_hull_meV_per_atom": 29, "magnetic_order": "none"}, "notes_on_the_results": {"notes": ["The plasma frequency is 5.89 eV along b, 5.44 at 2° from c and 4.81 at 2° from the normal to the bc plane, with a root mean square of 5.40. On their own k-mesh, these sums have 0.56 states per eV and atom at the Fermi level.", "The resistivity times λ is 9.70 × 10⁻¹⁶ Ω m² along b, 12.0 at 13° from c and 15.9 at 13° from the normal to the bc plane, with a harmonic mean of 12.0."]}, "run_times": {"this_property": ["r²SCAN single point with band energies, 14 runs (9 atoms, 240 k-points): from 11 s (bands at 113 k-points) to 34 s (bands at 1,269 k-points) on 16 vCPUs (AMD EPYC), summing to 5.7 min.", "BoltzTraP2, band interpolation and Boltzmann transport, 4 runs (9 atoms, 7 bands): from 6 s (113 irreducible k-points) to 29 s (1,990 irreducible k-points) on 4 vCPUs (AMD EPYC), summing to 57 s.", "BoltzTraP2, band interpolation and Boltzmann transport (9 atoms, 7 bands, 6,343 irreducible k-points): 1.7 min on 32 vCPUs (Intel Xeon).", "Together these used 2.5 vCPU-hours."]}}